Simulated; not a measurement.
{"formula": "CsSiTe3", "space_group": "Cc", "property": "electric field gradients and quadrupole couplings", "method": {"name": "r²SCAN+rVV10", "program": "dft", "known_error": "In our tests on 74 crystals, 83 quadrupole couplings of various elements lay typically 10% from the measured ones, and within 25% four times in five, though small ones can be far off."}, "notes": ["The gradients are for atoms at rest. Vzz is the tensor's principal value of largest size. A coupling is the size of eQVzz/h, for the isotope's tabulated quadrupole moment Q (Stone, IAEA, INDC(NDS)-0833, 2021). A site's number counts its element's sites in the structure's order.", "Spin–orbit coupling is left out, which can move the gradients at and beside Te. In our tests it moved some heavy elements' by next to nothing, and Bi's in Bi₂Se₃ by over half.", "The remaining notes are on the crystal's structure and ground state.", "The gap in r²SCAN+rVV10 is typically 20 to 30% too narrow, by our tests.", "With spin–orbit coupling a gap in r²SCAN+rVV10 is usually too narrow, so it needn't be nearer the real one than the gap without."], "caution": "Some of these results are doubtful; see the notes after them.", "values": {"sites": {"Cs1": {"Vzz_1e21_V_per_m2": -3.85, "asymmetry": 0.88, "Vzz_axis": "at 32° to its shortest bond (to Te)", "isotope": "133Cs", "quadrupole_coupling_size_MHz": 0.319, "highest_NQR_line_MHz": 0.063}, "Cs2": {"Vzz_1e21_V_per_m2": 6.96, "asymmetry": 0.5, "Vzz_axis": "at 61° to its shortest bond (to Te)", "isotope": "133Cs", "quadrupole_coupling_size_MHz": 0.578, "highest_NQR_line_MHz": 0.12}, "Si1": {"Vzz_1e21_V_per_m2": -1.29, "asymmetry": 0.69}, "Si2": {"Vzz_1e21_V_per_m2": -2.4, "asymmetry": 0.13}, "Te1": {"Vzz_1e21_V_per_m2": -60.4, "asymmetry": 0.27}, "Te2": {"Vzz_1e21_V_per_m2": -78.4, "asymmetry": 0.76}, "Te3": {"Vzz_1e21_V_per_m2": 52.1, "asymmetry": 0.1}, "Te4": {"Vzz_1e21_V_per_m2": 45.2, "asymmetry": 0.8}, "Te5": {"Vzz_1e21_V_per_m2": -55.1, "asymmetry": 0.44}, "Te6": {"Vzz_1e21_V_per_m2": -52.6, "asymmetry": 0.42}}}, "structure": {"cell": {"a": 8.299, "b": 14.002, "c": 13.377, "beta": 101.33}, "sites": [["Cs", "4a", 0, 0.0959, 0], ["Cs", "4a", 0.1007, 0.2513, 0.2678], ["Si", "4a", 0.0951, 0.4215, 0.7146], ["Si", "4a", 0.4532, 0.0553, 0.4697], ["Te", "4a", 0.1515, 0.266, 0.808], ["Te", "4a", 0.239, 0.3669, 0.0001], ["Te", "4a", 0.2545, 0.1512, 0.5376], ["Te", "4a", 0.3408, 0.477, 0.2209], ["Te", "4a", 0.3575, 0.005, 0.2823], ["Te", "4a", 0.4852, 0.118, 0.0296]], "relaxed_in": "r²SCAN+rVV10", "starting_structure": "a calculated one from the Materials Project"}, "ground_state": {"method": "r²SCAN+rVV10", "program": "dft", "energy_above_hull_meV_per_atom": 0, "magnetic_order": "none"}, "notes_on_the_results": {"notes": ["Where the asymmetry is near 1, Vzz's sign and axis say little."]}, "run_times": {"this_property": ["r²SCAN+rVV10 single point with electric field gradients (20 atoms, 63 k-points): 30 s on 16 vCPUs (AMD EPYC)."]}}